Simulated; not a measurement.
{"formula": "RbPbMnCl5", "space_group": "C2/c", "property": "effective masses", "method": {"name": "r²SCAN+U+rVV10 without spin–orbit coupling or phonons, as the bare bands' conductivity masses, averaged over each edge's carriers at 300 K", "program": "The DFT code and BoltzTraP2 26.3.1", "known_error": "We have no test on magnets, whose masses depend strongly on the functional and the U."}, "notes": ["A carrier's mass is the harmonic mean over directions.", "The distance to the next band is the least at one k-point, among the states within 0.1 eV of the edge.", "Spin–orbit coupling on its heavy atoms can change the masses markedly.", "The moments are held in their order, which a real crystal may have lost at 300 K. Another order, even of nearly the same energy, can halve or double a heavy mass.", "These masses can depend strongly on the U, and with the same U two codes differed by a quarter in one of our tests. Real carriers in such a crystal may hop as small polarons, which are left out.", "Coordinates of k are in the reciprocal axes of the conventional cell.", "The remaining notes are on the crystal's structure and ground state.", "In our tests on five chlorides and bromides, the gap in r²SCAN with a U was up to 1.5 eV too narrow.", "With spin–orbit coupling a gap in r²SCAN+U+rVV10 is usually too narrow, so it needn't be nearer the real one than the gap without.", "r²SCAN+U+rVV10 can choose the wrong magnetic order, or give one to a crystal that really has none."], "values": {"electron_mass_mₑ": 2.3, "electron_masses_by_direction_mₑ": {"at 6° from [101]": 2.1, "along b": 2.4, "along [10−1]": 2.6}, "electron_density_of_states_mass_mₑ": 2.1, "effective_density_of_conduction_states_at_300_K_per_cm3": 7.8e+19, "conduction_bottom_at": "Γ", "distance_to_the_next_conduction_band_of_its_spin_eV": 0.18, "hole_mass_mₑ": 2.1, "hole_masses_by_direction_mₑ": {"along c": 0.85, "normal to the bc plane": 6.3, "along b": 12}, "hole_density_of_states_mass_mₑ": 2.9, "effective_density_of_valence_states_at_300_K_per_cm3": 1.2e+20, "valence_top_at": "zone-boundary point k = (0, 1, 0)", "distance_to_the_next_valence_band_of_its_spin_eV": 0.23}, "structure": {"cell": {"a": 9.021, "b": 12.526, "c": 9.805, "beta": 112.68}, "sites": [["Rb", "4e", 0, 0.3559, 0.25], ["Pb", "4a", 0, 0, 0], ["Mn", "4e", 0, 0.6846, 0.25], ["Cl", "4e", 0, 0.1038, 0.25], ["Cl", "8f", 0.125, 0.2085, 0.6263], ["Cl", "8f", 0.1712, 0.4276, 0.9443]], "relaxed_in": "r²SCAN+U+rVV10 (U = 1.7 eV on Mn)", "starting_structure": "a calculated one from the Alexandria database"}, "ground_state": {"method": "r²SCAN+U+rVV10", "program": "dft", "energy_above_hull_meV_per_atom": 86, "magnetic_order": "antiferromagnetic"}, "run_times": {"this_property": ["r²SCAN+U+rVV10 single point with band energies, 5 runs (16 atoms, 84 k-points, spin-polarised): from 18 s (bands at 32 k-points) to 5.5 min (bands at 320 k-points) on 16 vCPUs, summing to 9.5 min.", "BoltzTraP2, band interpolation and Boltzmann transport (16 atoms, 10 bands, 478 irreducible k-points): 5 s on 4 vCPUs (AMD EPYC).", "Together these used 2.5 vCPU-hours."]}}